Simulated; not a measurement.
{"formula": "BiIn2S4", "space_group": "Imma", "property": "relaxed structure and formation energy", "method": {"name": "r²SCAN+rVV10", "program": "dft", "known_error": "On compounds with a large volume per atom in our tests, it missed measured formation enthalpies by 0.06 eV per atom and volumes by 1.7% on average. Its competing phases and elements may have used one too. Put on one zero, their energies agreed within 0.13 meV per atom in nine of ten, but about one magnetic run in fifty ended in another state."}, "notes": ["A learned potential took the relaxation's first steps, and DFT finished it. No distortion of lower symmetry was looked for, except any that an order of spins or orbitals brings, so the crystal may be unstable against one.", "The values with spin–orbit coupling rest on a further run, with no atom moved. All the others leave it out. In our tests on four compounds of Pb, formation energies lay 0.12 eV per atom below measured enthalpies on average without the coupling, and 0.03 below with it.", "The hull is built from a list of measured and predicted phases of these elements, in the same method. Most of those were relaxed by a learned potential and then loosely by DFT, which in a few left the potential's cell as it was.", "Without spin–orbit coupling, which lowers free atoms of Tl, Pb, Bi and Po, the cohesive energy is too high.", "The states at the Fermi level are averaged over about 0.1 eV.", "A label such as In1 counts that element's sites, in the structure's order.", "The formation energy is relative to rhombohedral Bi, fcc In and orthorhombic S₈."], "values": {"formation_energy_eV_per_atom": -0.545, "energy_above_hull_meV_per_atom": 120, "cohesive_energy_eV_per_atom": 3.42, "band_gap_eV": 0.0, "states_at_fermi_level_per_eV_per_atom": 0.25, "unenhanced_sommerfeld_coefficient_mJ_per_K2_per_mol_of_atoms": 0.58, "density_g_per_cm3": 5.25, "volume_Å3_per_atom": 25.61, "magnetic_order": "none", "formation_energy_with_spin_orbit_eV_per_atom": -0.497, "band_gap_with_spin_orbit_eV": 0.0, "states_at_fermi_level_with_spin_orbit_per_eV_per_atom": 0.3, "dimensions_of_bonding": 3, "is_polar": false, "nearest_neighbours_Å": {"In–S": 2.56, "Bi–S": 2.82}, "neighbours": {"Bi": "6 S at 2.82 Å [BiS₆ octahedron, angles 85 to 95°]", "In1": "6 S (4 at 2.69 and 2 at 2.70 Å) [InS₆ octahedron, angles 86 to 94°]", "In2": "4 S (2 at 2.56 and 2 at 2.57 Å) [InS₄ tetrahedron, angles 101 to 119°]", "S1": "3 In (1 at 2.57 and 2 at 2.69 Å) and 1 Bi at 2.82 Å", "S2": "2 In at 2.56 and 2.70 Å and 2 Bi at 2.82 Å"}, "shortest_distances_of_other_pairs_Å": {"In–In": 3.94, "Bi–In": 3.99}, "lowest_mixture_of_other_formulas": [{"formula": "Bi3In4S10", "space_group": "P1", "share_of_atoms": 0.607, "formation_energy_eV_per_atom": -0.64, "structure_is_from": "the Materials Project"}, {"formula": "In2S3", "space_group": "I4_1/amd", "share_of_atoms": 0.357, "formation_energy_eV_per_atom": -0.772, "structure_is_from": "the Materials Project"}, {"formula": "Bi", "share_of_atoms": 0.036}], "energy_above_that_mixture_meV_per_atom": 120}, "structure": {"cell": {"a": 7.875, "b": 8.095, "c": 11.25}, "sites": [["Bi", "4a", 0, 0, 0], ["In", "4c", 0.25, 0.25, 0.25], ["In", "4e", 0, 0.25, 0.6342], ["S", "8h", 0, 0.024, 0.2501], ["S", "8i", 0.2487, 0.25, 0.0102]], "relaxed_in": "r²SCAN+rVV10", "before_relaxation": {"source": "a calculated one from the Alexandria database", "space_group": "Imma", "cell": {"a": 7.98, "b": 8.175, "c": 11.431}, "sites": [["Bi", "4a", 0, 0, 0], ["In", "4c", 0.25, 0.25, 0.25], ["In", "4e", 0, 0.25, 0.6332], ["S", "8h", 0, 0.0242, 0.2485], ["S", "8i", 0.2473, 0.25, 0.0113]]}}, "notes_on_the_results": {"notes": ["Through its 6 S, Bi shares edges with 2 Bi and 4 In, and corners with 6 In. Through its 6 S, In1 shares edges with 4 Bi and 2 In, and corners with 6 In (In–S–In 126 to 129°). Through its 4 S, In2 shares corners with 6 Bi and 6 In (In–S–In 126 to 129°).", "Another structure of this formula, one built by analogy with a form of BiGa₂S₄, in space group P4/nnc, lies 79 meV per atom below the crystal. That structure has a formation energy of −0.624 eV per atom and 26.9 Å³ per atom, and is listed with 28 atoms in its primitive cell. On its own mesh of k-points, that structure's gap is 2.3 eV in r²SCAN+rVV10.", "No moments survive from a start with parallel spins.", "Its electrons could fill whole bands, but these overlap the next by at least 1.99 eV."]}, "run_times": {"relaxation_and_ground_state": ["The learned potential PET-MAD, first guess at the structure, which DFT may not use (14 atoms): 15 s on 4 vCPUs (AMD EPYC).", "r²SCAN+rVV10 single point, 2 runs (14 atoms): 11 s (3×3×3 k-mesh, spin-polarised) and 15 s (5×5×5 k-mesh, light settings) on 4 vCPUs (AMD EPYC).", "r²SCAN+rVV10 single point, 2 runs (14 atoms): 5 s (5×5×5 k-mesh, spin-polarised, light settings) and 6 s (288 k-points) on 16 vCPUs (AMD EPYC).", "r²SCAN+rVV10 relaxation (14 atoms, 5×5×5 k-mesh, 5 steps): 10 s on 16 vCPUs (AMD EPYC).", "r²SCAN+rVV10 single point with band energies (14 atoms, 5×5×5 k-mesh, bands at 102 k-points): 8 s on 16 vCPUs (AMD EPYC).", "r²SCAN+rVV10 single point with density of states (14 atoms, 4×4×4 k-mesh, 8×8×8 k-mesh for the density of states): 12 s on 16 vCPUs (AMD EPYC).", "r²SCAN+rVV10+SOC single point with density of states (14 atoms, 4×4×4 k-mesh, 8×8×8 k-mesh for the density of states): 32 s on 16 vCPUs (AMD EPYC).", "Together these used 22 vCPU-minutes."]}}